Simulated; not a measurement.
{"formula": "LiBaFeF6", "space_group": "P312", "property": "magnetic ground state among collinear orders", "method": {"name": "r²SCAN+U (U = 2.5 eV on Fe)", "program": "dft", "known_error": "On oxides and halides with a U in our tests, it told rightly whether a magnet has a net moment or is an antiferromagnet in 158 of 184, missed measured ordered moments by 0.3 μB on average, and gave an order to 10 of 11 that really have none. Its competing phases and elements may have used any of our builds. Put on one zero, their energies agreed within 0.13 meV per atom in nine of ten, but about one magnetic run in fifty ended in another state."}, "notes": ["The moments are spins alone, and a site's is that within a sphere whose radius is about 0.4 of its atom's shortest bond.", "In our tests on five chlorides and bromides, the gap in r²SCAN with a U was up to 1.5 eV too narrow. We have tested no fluoride, whose gap may be several eV too narrow."], "caution": "Some of these results are doubtful; see the notes after them.", "values": {"magnetic_order": "ferromagnetic", "kind_of_order_is_decided_in_this_method": false, "net_moment_μB_per_formula_unit": 5.0, "magnetisation_T": 0.44, "site_moments_μB": {"Fe": 4.09, "F": 0.09}, "list_of_orders": [{"order": "spins opposed in 2/3 of the Fe–Fe pairs at 5.26 Å and none at 5.56 Å", "energy_meV_per_magnetic_atom": -0.2}, {"order": "spins opposed in 2/3 of the Fe–Fe pairs at 5.26 Å and all at 5.56 Å", "energy_meV_per_magnetic_atom": -0.2}, {"order": "spins opposed in none of the Fe–Fe pairs at 5.26 Å and all at 5.56 Å", "energy_meV_per_magnetic_atom": -0.2}, {"order": "parallel spins", "energy_meV_per_magnetic_atom": 0}]}, "structure": {"cell": {"a": 5.256, "c": 5.561}, "sites": [["Li", "1a", 0, 0, 0], ["Ba", "1d", "1/3", "2/3", 0.5], ["Fe", "1e", "2/3", "1/3", 0], ["F", "6l", 0.3451, 0.0551, 0.2009]], "relaxed_in": "r²SCAN+U (U = 2.5 eV on Fe)", "starting_structure": "a calculated one from the Alexandria database"}, "ground_state": {"method": "r²SCAN+U", "program": "dft", "energy_above_hull_meV_per_atom": 16}, "notes_on_the_results": {"notes": ["By their coarse meshes of k-points, the list's energies can be several meV off.", "The lowest orders that were compared lie within 1 meV per magnetic atom of each other, so in this method the crystal would order only below about 10 K, if at all, unless other pairs of spins couple more strongly.", "The magnetic order is undecided, since the lowest states are too close to rank with confidence. One of them has opposed spins and no net moment, and the values are for another.", "No state is clearly lower than this one, of those found from five collinear starts. The list's distances and energies, per Fe, are from rougher runs with fewer k-points, on the structure relaxed from parallel spins. With the full k-points, and relaxed only where that promised a gain, the best other state lies 0.2 meV per Fe lower. That is so slight that parallel spins are shown by convention. The gap depends on the order: in r²SCAN+U and on the same k-points, another state, with opposed spins and no net moment, has a gap that is 0.05 eV wider. The list leaves out the state without moments, which lies at +3553."]}}